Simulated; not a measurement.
{"series": "on several surfaces: first ZnEt₂ binds at X–H and loses Et as C₂H₆; and in this step H₂O replaces the grafted group's Et with OH, releasing C₂H₆", "what_changes": "the surface", "about": "These values are gathered from the members' own records, and the series may have further members that aren't given here. A pair of members is compared in the methods that have both. The methods disagree on it if two put it in opposite orders, each by more than any stated margin, and it's otherwise too close to tell if one is within that margin. Signs are counted likewise. A percentage is null where the mean size is within the margin. Agreement between methods doesn't show that they're right.", "quantities": [{"quantity": "the barrier from the lowest earlier minimum on the surface to the saddle, in eV"}, {"quantity": "the largest rise on the whole way from the reactants to the products, any desorption included, in eV"}, {"quantity": "the saddle's energy from the gas, in eV"}, {"quantity": "the adsorption energy, in eV", "methods_and_checks": ["Plane-wave PAW DFT on slabs in the DFT code, with no zero-point terms. A learned potential proposed the structures, r²SCAN+rVV10 converged them, and any other method is a single point on those. This sort of step missed our check against measurements. Against 4 measured apparent activation energies, of silanes with silica's OH and of water with Al–CH₃, with zero-point terms added, r²SCAN+rVV10 was off by 0.27 eV on average (31% of their mean size), and too low in 2. On the same structures the error was 0.26 eV (30%) in HSE06-D3(BJ), 0.28 eV (33%) in rev-vdW-DF2, 0.48 eV (56%) in RPBE. Of 5 differences over 0.3 eV between those cases, r²SCAN+rVV10 had the right sign in 3, and was off by 0.45 eV (55%) on average. One reference was measured in supercritical CO₂, and one is our slope through two measured rates. No barrier of a metal precursor, or on a nitride, was checked. As a rough test of energies, one molecule's ligand exchanges in r²SCAN+rVV10 released this share of a whole cycle's measured heat, which includes the film's condensation: 72% for Al₂O₃. RPBE has no dispersion term, so can put a state that dispersion binds, as it does a large adsorbed molecule, far too high. The methods' agreement is therefore also counted without it."], "members": [{"member": "amorphous InGaZnO₄ with 6.9 OH per nm²", "note": "Its own record lists a doubt. It lies at whichever site of one amorphous patch its own search chose, so a difference from another member can be that of their sites.", "r²SCAN+rVV10": -1.03, "HSE06-D3(BJ)": -0.9, "rev-vdW-DF2": -0.84, "RPBE": -0.21, "ωB97M-V": -0.94}, {"member": "hydroxylated bixbyite In₂O₃(111), with 3.4 bridging OH per nm²", "r²SCAN+rVV10": -1.09, "HSE06-D3(BJ)": -1.02, "rev-vdW-DF2": -0.92, "RPBE": -0.47, "ωB97M-V": -1.02}, {"member": "hydroxylated monoclinic HfO₂(-111), with 2.3 terminal OH and 2.3 bridging OH per nm²", "note": "Its own record lists a doubt.", "r²SCAN+rVV10": -1.39, "HSE06-D3(BJ)": -1.3, "rev-vdW-DF2": -1.2, "RPBE": -0.69, "ωB97M-V": -1.33}, {"member": "hydroxylated rutile SnO₂(110), with 4.7 terminal OH and 4.7 bridging OH per nm²", "note": "Its own record lists a doubt.", "r²SCAN+rVV10": -0.92, "HSE06-D3(BJ)": -0.85, "rev-vdW-DF2": -0.73, "RPBE": -0.27}, {"member": "hydroxylated wurtzite ZnO(0001), with 5.6 bridging OH per nm²", "note": "Its own record lists a doubt. In its adsorbed state a bond of the surface's own has already changed.", "r²SCAN+rVV10": -1.24, "HSE06-D3(BJ)": -1.18, "rev-vdW-DF2": -1.12, "RPBE": -0.76, "ωB97M-V": -1.13}, {"member": "hydroxylated β-Ga₂O₃(010), with 5.8 terminal OH and 5.8 bridging OH per nm²", "note": "Its own record lists a doubt.", "r²SCAN+rVV10": -0.93, "HSE06-D3(BJ)": -0.78, "rev-vdW-DF2": -0.74, "RPBE": -0.09, "ωB97M-V": -0.78}], "agreement": {"margin": 0.03, "all methods but RPBE": {"on_each_member's_sign": {"agree": 6, "disagree": 0}, "on_each_pair's_order": {"agree": 14, "disagree": 0, "too_close_to_tell": 1}}, "all methods": {"on_each_member's_sign": {"agree": 6, "disagree": 0}, "on_each_pair's_order": {"agree": 12, "disagree": 2, "too_close_to_tell": 1}}, "HSE06-D3(BJ) against r²SCAN+rVV10": {"on_each_member's_sign": {"agree": 6, "disagree": 0}, "on_each_pair's_order": {"agree": 14, "disagree": 0, "too_close_to_tell": 1}, "mean_difference": 0.095, "mean_absolute_difference_as_percent_of_the_mean_size": 8.6, "mean_absolute_difference_in_changes_between_members_as_percent_of_their_mean_size": 19.5}, "rev-vdW-DF2 against r²SCAN+rVV10": {"on_each_member's_sign": {"agree": 6, "disagree": 0}, "on_each_pair's_order": {"agree": 14, "disagree": 0, "too_close_to_tell": 1}, "mean_difference": 0.175, "mean_absolute_difference_as_percent_of_the_mean_size": 15.9, "mean_absolute_difference_in_changes_between_members_as_percent_of_their_mean_size": 12.3}, "ωB97M-V against r²SCAN+rVV10": {"on_each_member's_sign": {"agree": 5, "disagree": 0}, "on_each_pair's_order": {"agree": 10, "disagree": 0}, "mean_difference": 0.096, "mean_absolute_difference_as_percent_of_the_mean_size": 8.5, "mean_absolute_difference_in_changes_between_members_as_percent_of_their_mean_size": 19.5}, "RPBE against r²SCAN+rVV10": {"on_each_member's_sign": {"agree": 6, "disagree": 0}, "on_each_pair's_order": {"agree": 12, "disagree": 2, "too_close_to_tell": 1}, "mean_difference": 0.685, "mean_absolute_difference_as_percent_of_the_mean_size": 62.3, "mean_absolute_difference_in_changes_between_members_as_percent_of_their_mean_size": 73.4}}}, {"quantity": "the reaction energy, in eV", "methods_and_checks": ["Plane-wave PAW DFT on slabs in the DFT code, with no zero-point terms. A learned potential proposed the structures, r²SCAN+rVV10 converged them, and any other method is a single point on those. This sort of step missed our check against measurements. Against 4 measured apparent activation energies, of silanes with silica's OH and of water with Al–CH₃, with zero-point terms added, r²SCAN+rVV10 was off by 0.27 eV on average (31% of their mean size), and too low in 2. On the same structures the error was 0.26 eV (30%) in HSE06-D3(BJ), 0.28 eV (33%) in rev-vdW-DF2, 0.48 eV (56%) in RPBE. Of 5 differences over 0.3 eV between those cases, r²SCAN+rVV10 had the right sign in 3, and was off by 0.45 eV (55%) on average. One reference was measured in supercritical CO₂, and one is our slope through two measured rates. No barrier of a metal precursor, or on a nitride, was checked. As a rough test of energies, one molecule's ligand exchanges in r²SCAN+rVV10 released this share of a whole cycle's measured heat, which includes the film's condensation: 72% for Al₂O₃. RPBE has no dispersion term, so can put a state that dispersion binds, as it does a large adsorbed molecule, far too high. The methods' agreement is therefore also counted without it."], "members": [{"member": "amorphous InGaZnO₄ with 6.9 OH per nm²", "note": "Its own record lists a doubt. It lies at whichever site of one amorphous patch its own search chose, so a difference from another member can be that of their sites.", "r²SCAN+rVV10": -0.99, "HSE06-D3(BJ)": -1.01, "rev-vdW-DF2": -0.8, "RPBE": -0.8, "ωB97M-V": -0.9}, {"member": "hydroxylated bixbyite In₂O₃(111), with 3.4 bridging OH per nm²", "r²SCAN+rVV10": -0.68, "HSE06-D3(BJ)": -0.59, "rev-vdW-DF2": -0.6, "RPBE": -0.65, "ωB97M-V": -0.63}, {"member": "hydroxylated monoclinic HfO₂(-111), with 2.3 terminal OH and 2.3 bridging OH per nm²", "note": "Its own record lists a doubt.", "r²SCAN+rVV10": -1.21, "HSE06-D3(BJ)": -1.08, "rev-vdW-DF2": -1.04, "RPBE": -1.05, "ωB97M-V": -1.13}, {"member": "hydroxylated rutile SnO₂(110), with 4.7 terminal OH and 4.7 bridging OH per nm²", "note": "Its own record lists a doubt.", "r²SCAN+rVV10": -0.53, "HSE06-D3(BJ)": -0.44, "rev-vdW-DF2": -0.41, "RPBE": -0.45}, {"member": "hydroxylated wurtzite ZnO(0001), with 5.6 bridging OH per nm²", "note": "Its own record lists a doubt.", "r²SCAN+rVV10": -1.0, "HSE06-D3(BJ)": -0.9, "rev-vdW-DF2": -0.9, "RPBE": -0.9, "ωB97M-V": -0.95}, {"member": "hydroxylated β-Ga₂O₃(010), with 5.8 terminal OH and 5.8 bridging OH per nm²", "note": "Its own record lists a doubt.", "r²SCAN+rVV10": -1.26, "HSE06-D3(BJ)": -1.13, "rev-vdW-DF2": -1.1, "RPBE": -1.1, "ωB97M-V": -1.21}], "agreement": {"margin": 0.03, "all methods but RPBE": {"on_each_member's_sign": {"agree": 6, "disagree": 0}, "on_each_pair's_order": {"agree": 14, "disagree": 1}}, "all methods": {"on_each_member's_sign": {"agree": 6, "disagree": 0}, "on_each_pair's_order": {"agree": 14, "disagree": 1}}, "HSE06-D3(BJ) against r²SCAN+rVV10": {"on_each_member's_sign": {"agree": 6, "disagree": 0}, "on_each_pair's_order": {"agree": 14, "disagree": 0, "too_close_to_tell": 1}, "mean_difference": 0.0867, "mean_absolute_difference_as_percent_of_the_mean_size": 9.9, "mean_absolute_difference_in_changes_between_members_as_percent_of_their_mean_size": 16.8}, "rev-vdW-DF2 against r²SCAN+rVV10": {"on_each_member's_sign": {"agree": 6, "disagree": 0}, "on_each_pair's_order": {"agree": 14, "disagree": 0, "too_close_to_tell": 1}, "mean_difference": 0.137, "mean_absolute_difference_as_percent_of_the_mean_size": 14.5, "mean_absolute_difference_in_changes_between_members_as_percent_of_their_mean_size": 15.2}, "ωB97M-V against r²SCAN+rVV10": {"on_each_member's_sign": {"agree": 5, "disagree": 0}, "on_each_pair's_order": {"agree": 9, "disagree": 0, "too_close_to_tell": 1}, "mean_difference": 0.064, "mean_absolute_difference_as_percent_of_the_mean_size": 6.2, "mean_absolute_difference_in_changes_between_members_as_percent_of_their_mean_size": 8.0}, "RPBE against r²SCAN+rVV10": {"on_each_member's_sign": {"agree": 6, "disagree": 0}, "on_each_pair's_order": {"agree": 14, "disagree": 0, "too_close_to_tell": 1}, "mean_difference": 0.12, "mean_absolute_difference_as_percent_of_the_mean_size": 12.7, "mean_absolute_difference_in_changes_between_members_as_percent_of_their_mean_size": 21.0}}}]}